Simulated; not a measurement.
{"material": "La on β-Ga₂O₃(100)", "family": "contacts to zinc oxide and gallium oxide", "design": {"semiconductor": "beta-Ga2O3", "face": "(100)", "contact": "La"}, "name": "La on β-Ga₂O₃(100)", "semiconductor": "beta-Ga2O3", "semiconductor_face": "(100)", "contact": "La", "contact_structure": "fcc", "contact_space_group": "Fm-3m", "spin": "none, so any magnetic order is left out", "terminating_element": null, "segregated_element": null, "method": "Periodic cells of alternating semiconductor and contact, each with two interfaces and its own orientation of the contact, which takes the strain. The learned potential PET-MAD chose each cell's endings and arrangement. The DFT code then relaxed all but the semiconductor's middle in r²SCAN (PAW, 480 eV). A barrier joins r²SCAN's Fermi level to the bulk's HSE06 band edges through the electrostatic potential in that middle. It and the interface energy are means of the cell's two interfaces. The interface energy is against the bulk semiconductor and the strained contact, whose strain energy is the learned potential's, at the chemical potentials given, which are in the middle of any range that is left free, and against the pure element for any added atoms. That with no reservoir has each cell at the potentials that favour it least, of those that the two crystals allow. A relaxation has settled once its forces are under 0.12 eV/Å and the next step promises under 0.03 eV, or once they are under 0.35 eV/Å and two steps have gained under 0.03 eV.", "check_against_measurements": {"summary": "This method failed its comparison with measurements on such contacts. Against published electron barriers of 28 contacts on ZnO and β-Ga₂O₃, it was 0.57 eV off (root mean square), and 0.28 eV too low on average. The difference between two contacts was 0.75 eV off, which is worse than the 0.25 eV of predicting none, as it makes barriers vary with the metal far more than measured ones do. Compounds and interface energies are unchecked. That comparison came before the search was made to favour stoichiometric faces, and a rerun of most of its cases was still worse than predicting none. The calculated gaps of ZnO and β-Ga₂O₃ are only 2.50 and 4.19 eV, against a measured 3.35 (as quoted in Allen's thesis, University of Canterbury, 2008) and 4.88 (as quoted by Mock et al., Physical Review B 96, 245205, 2017), so hole barriers are probably too low. So these values are this method's, and aren't known to be a real contact's.", "properties": {}}, "notes": ["every interface is clean and at 0 K; the search lets the outer 3 to 4 Å of each crystal mix, which for a reactive metal can take up most or all of the contact, as that may be only 11 Å thick", "the search is short and can miss the lowest arrangement, and the barriers have no image lowering or band bending", "the k-mesh is shifted to leave out the zone's centre, so states at a band's very edge aren't sampled; a negative barrier means that the Fermi level lies in the band, and its size is rough", "in choosing the cells, any more or less O than a stoichiometric face has was priced at whichever end of the semiconductor's range of chemical potentials favours it least"], "caution": "Some of these results are doubtful; see the notes after them.", "electron_barrier_eV": 0.3, "hole_barrier_eV": 3.89, "hse06_band_gap_eV": 4.19, "interface_energy_J_per_m2": -9.27, "interface_energy_with_no_reservoir_J_per_m2": -6.11, "values_are": "means over the cells", "cells_without_a_result": 0, "barrier_standard_error_eV": 0.27, "barrier_standard_error_is": "from the 0.27 eV by which such a contact's cells usually scatter", "chemical_potentials_against_the_elements_eV": {"Ga": -2.61, "O": -1.74, "La": 0.0}, "cells": [{"contact_face": "(111)", "contact_strains_percent": [3.6, -6.1], "area_angstrom2": 35.3, "formula": "Ga34La15O59", "electron_barrier_eV": 0.3, "hole_barrier_eV": 3.89, "interface_energy_J_per_m2": -9.27, "rough_electron_barriers_at_the_semiconductors_upper_and_lower_faces_from_the_field_in_its_middle_eV": [0.06, 0.53], "k_mesh": [6, 6, 1], "largest_force_eV_per_angstrom": 0.102, "relaxation_settled": true, "thickest_mixed_layer_angstrom": 5.5, "contact_atoms": 15, "contact_atoms_over_3.6_angstrom_from_the_semiconductors": 2, "structure_from_the_learned_potential": {"lattice_angstrom": [[-6.077, 0.0, 0.0], [-3.038, -5.808, 0.0], [0.336, -0.834, 42.328]], "species": ["O", "O", "O", "O", "O", "O", "O", "La", "La", "La", "O", "Ga", "O", "Ga", "O", "Ga", "Ga", "Ga", "O", "O", "O", "O", "Ga", "Ga", "Ga", "Ga", "O", "O", "O", "O", "O", "O", "O", "O", "Ga", "Ga", "Ga", "Ga", "O", "O", "O", "O", "Ga", "Ga", "Ga", "Ga", "O", "O", "O", "O", "O", "O", "O", "O", "Ga", "Ga", "Ga", "Ga", "O", "O", "O", "O", "Ga", "Ga", "Ga", "Ga", "O", "O", "O", "O", "O", "O", "O", "O", "Ga", "Ga", "Ga", "Ga", "O", "O", "O", "O", "Ga", "Ga", "Ga", "O", "O", "O", "O", "Ga", "La", "O", "O", "O", "La", "La", "Ga", "O", "O", "La", "La", "La", "La", "La", "La", "La", "La", "La"], "cartesian_positions_angstrom": [[-5.127, 0.026, -18.525], [-7.253, -3.699, -16.539], [-3.964, -1.954, -16.793], [-7.094, 0.34, -16.439], [-9.49, -3.47, -14.206], [-6.324, -5.726, -14.642], [-6.146, -1.693, -14.768], [-4.31, -1.554, -13.217], [-7.196, 0.247, -13.957], [-7.29, -3.656, -14.017], [-7.734, -5.263, -12.039], [-1.514, -1.809, -11.807], [-4.555, -4.248, -11.152], [-3.089, -3.086, -10.644], [-4.502, -1.782, -10.742], [-5.952, -3.015, -10.676], [-7.622, -5.832, -10.221], [-1.536, -0.113, -10.161], [-6.132, -5.609, -9.13], [-3.017, -5.624, -9.111], [-3.024, -2.927, -8.779], [-6.068, -2.904, -8.806], [-4.551, -2.841, -7.764], [-1.503, -2.851, -7.767], [-6.085, -5.805, -7.105], [-3.032, -5.803, -7.097], [-1.52, -1.183, -7.066], [-4.556, -1.195, -7.026], [-4.561, -4.453, -6.884], [-7.589, -4.45, -6.87], [-3.04, -5.655, -5.078], [-6.072, -5.658, -5.079], [-3.038, -3.038, -4.931], [-6.076, -3.038, -4.931], [-7.596, -4.247, -4.864], [-4.557, -4.247, -4.864], [-6.076, -1.428, -4.054], [-3.038, -1.428, -4.054], [-4.557, -1.385, -3.02], [-1.519, -1.385, -3.02], [-7.596, -4.382, -2.931], [-4.557, -4.382, -2.931], [-6.076, -4.339, -1.897], [-3.038, -4.339, -1.897], [-4.557, -1.52, -1.087], [-1.519, -1.52, -1.087], [-3.038, -2.729, -1.02], [-6.076, -2.729, -1.02], [-3.038, -0.118, -0.913], [-6.076, -0.118, -0.913], [-4.557, -1.303, 0.913], [-1.519, -1.303, 0.913], [-7.596, -4.5, 1.02], [-4.557, -4.5, 1.02], [-6.076, -5.709, 1.087], [-3.038, -5.709, 1.087], [-4.557, -2.89, 1.897], [-1.519, -2.89, 1.897], [-3.038, -2.847, 2.931], [-6.076, -2.847, 2.931], [-3.038, -0.036, 3.02], [-6.076, -0.036, 3.02], [-4.557, -5.802, 4.054], [-7.596, -5.802, 4.054], [-3.038, -2.982, 4.864], [-6.076, -2.982, 4.864], [-7.596, -4.192, 4.931], [-4.557, -4.192, 4.931], [-1.514, -1.568, 5.074], [-4.561, -1.574, 5.072], [-3.025, -2.763, 6.898], [-6.089, -2.763, 6.918], [-3.051, -0.144, 7.021], [-6.062, -0.16, 7.078], [-1.526, -1.344, 7.024], [-4.551, -1.373, 7.036], [-6.12, -4.347, 7.888], [-2.989, -4.328, 7.887], [-4.554, -4.318, 8.877], [-1.557, -1.492, 8.993], [-4.526, -1.495, 9.009], [-7.595, -4.296, 9.035], [-6.092, -1.455, 9.916], [-3.027, -1.456, 10.067], [-4.547, -4.371, 10.732], [-6.038, -5.629, 11.006], [-3.08, -5.731, 11.041], [-6.007, -2.952, 11.106], [-3.114, -3.054, 11.102], [-7.573, -4.296, 11.066], [-5.015, -1.309, 12.907], [-7.532, -4.617, 13.055], [-4.579, -3.341, 13.982], [-2.837, -1.275, 13.598], [-2.442, -3.19, 14.645], [-5.708, -5.127, 14.626], [-5.994, -0.638, 15.915], [-2.81, -2.854, 17.081], [-6.113, -4.616, 16.96], [-5.039, -2.822, 17.803], [-8.114, -4.711, 18.257], [-2.123, -0.81, 17.911], [-4.957, -4.612, 21.12], [-4.828, -0.894, 21.554], [-1.687, -2.787, 21.136], [-2.882, -0.717, 25.196], [-5.83, -2.532, 25.197], [-2.798, -4.652, 24.593]]}, "structure_relaxed_in_r2scan": {"lattice_angstrom": [[-6.077, 0.0, 0.0], [-3.038, -5.808, 0.0], [0.355, -0.464, 42.687]], "species": ["O", "O", "O", "O", "O", "O", "O", "La", "La", "La", "O", "Ga", "O", "Ga", "O", "Ga", "Ga", "Ga", "O", "O", "O", "O", "Ga", "Ga", "Ga", "Ga", "O", "O", "O", "O", "O", "O", "O", "O", "Ga", "Ga", "Ga", "Ga", "O", "O", "O", "O", "Ga", "Ga", "Ga", "Ga", "O", "O", "O", "O", "O", "O", "O", "O", "Ga", "Ga", "Ga", "Ga", "O", "O", "O", "O", "Ga", "Ga", "Ga", "Ga", "O", "O", "O", "O", "O", "O", "O", "O", "Ga", "Ga", "Ga", "Ga", "O", "O", "O", "O", "Ga", "Ga", "Ga", "O", "O", "O", "O", "Ga", "La", "O", "O", "O", "La", "La", "Ga", "O", "O", "La", "La", "La", "La", "La", "La", "La", "La", "La"], "cartesian_positions_angstrom": [[-5.201, -0.129, -18.694], [-7.415, -3.781, -16.65], [-4.034, -2.095, -16.997], [-7.164, 0.299, -16.588], [-9.608, -3.482, -14.138], [-6.438, -5.776, -14.678], [-6.21, -1.749, -14.802], [-4.403, -1.557, -13.206], [-7.287, 0.215, -14.136], [-7.388, -3.678, -14.112], [-7.701, -5.261, -12.005], [-1.509, -1.81, -11.814], [-4.55, -4.265, -11.046], [-3.087, -3.088, -10.64], [-4.508, -1.786, -10.715], [-5.957, -3.032, -10.66], [-7.611, -5.831, -10.211], [-1.523, -0.131, -10.12], [-6.127, -5.642, -9.08], [-3.002, -5.651, -9.067], [-3.032, -2.929, -8.757], [-6.068, -2.915, -8.774], [-4.553, -2.838, -7.758], [-1.509, -2.848, -7.771], [-6.085, -5.809, -7.105], [-3.031, -5.809, -7.1], [-1.52, -1.194, -7.019], [-4.557, -1.207, -6.963], [-4.56, -4.452, -6.852], [-7.591, -4.446, -6.842], [-3.042, -5.646, -5.041], [-6.075, -5.646, -5.038], [-3.038, -3.038, -4.931], [-6.076, -3.038, -4.931], [-7.596, -4.247, -4.864], [-4.557, -4.247, -4.864], [-6.076, -1.428, -4.054], [-3.038, -1.428, -4.054], [-4.557, -1.385, -3.02], [-1.519, -1.385, -3.02], [-7.596, -4.382, -2.931], [-4.557, -4.382, -2.931], [-6.076, -4.339, -1.897], [-3.038, -4.339, -1.897], [-4.557, -1.52, -1.087], [-1.519, -1.52, -1.087], [-3.038, -2.729, -1.02], [-6.076, -2.729, -1.02], [-3.038, -0.118, -0.913], [-6.076, -0.118, -0.913], [-4.557, -1.303, 0.913], [-1.519, -1.303, 0.913], [-7.596, -4.5, 1.02], [-4.557, -4.5, 1.02], [-6.076, -5.709, 1.087], [-3.038, -5.709, 1.087], [-4.557, -2.89, 1.897], [-1.519, -2.89, 1.897], [-3.038, -2.847, 2.931], [-6.076, -2.847, 2.931], [-3.038, -0.036, 3.02], [-6.076, -0.036, 3.02], [-4.557, -5.802, 4.054], [-7.596, -5.802, 4.054], [-3.038, -2.982, 4.864], [-6.076, -2.982, 4.864], [-7.596, -4.192, 4.931], [-4.557, -4.192, 4.931], [-1.515, -1.578, 5.034], [-4.561, -1.582, 5.035], [-3.028, -2.762, 6.864], [-6.083, -2.761, 6.881], [-3.047, -0.134, 6.957], [-6.064, -0.145, 7.004], [-1.524, -1.338, 7.011], [-4.548, -1.36, 7.026], [-6.109, -4.353, 7.881], [-2.993, -4.332, 7.884], [-4.552, -4.319, 8.864], [-1.552, -1.481, 8.944], [-4.526, -1.474, 8.971], [-7.588, -4.312, 8.983], [-6.093, -1.452, 9.894], [-3.022, -1.452, 10.043], [-4.542, -4.354, 10.751], [-6.029, -5.616, 10.935], [-3.079, -5.732, 10.998], [-6.025, -2.962, 11.034], [-3.079, -3.067, 11.002], [-7.57, -4.317, 11.08], [-5.145, -1.36, 12.965], [-7.576, -4.626, 13.01], [-4.612, -3.547, 13.615], [-2.983, -1.308, 13.614], [-2.581, -3.266, 14.603], [-5.768, -5.152, 14.63], [-6.023, -0.765, 15.888], [-2.892, -2.996, 17.119], [-6.131, -4.702, 17.044], [-5.156, -2.873, 17.902], [-8.211, -4.838, 18.3], [-2.237, -0.94, 17.866], [-4.877, -4.741, 21.1], [-4.772, -0.976, 21.782], [-1.578, -2.946, 21.076], [-2.975, -0.427, 25.468], [-5.896, -2.258, 25.471], [-2.853, -4.378, 24.611]]}}], "notes_on_the_results": {"notes": ["in cell 1 one or more of the contact's atoms have at least four O neighbours, as in their oxide, which the mixed layer's thickness can miss; the barrier is that of this reacted interface", "in cell 1 the two interfaces together hold much more O than the semiconductor's formula gives, as the search could add and remove atoms; a real contact with less O to draw on could have another barrier", "at electron barriers under 0.31 eV the Fermi level is inside r²SCAN's own conduction band, whose electrons may hold the barrier up", "in its cell the two crystals have mixed, so the interface isn't abrupt: the barrier there is that of the mixed layer found, and not of the contact's own crystal and face, and the interface energy includes the heat of that reaction, as far as this thin cell and short search let it go", "the search could add or remove atoms at the chemical potentials given, as if from a reservoir, and the interface energy includes what that gained; had the two crystals been their only source, with pure elements left over, the same cells would give −6.11 J/m², or less if those elements reacted in turn", "the valence edge is the highest level on the k-mesh, without spin–orbit coupling, so the gap and the hole barrier may be a little over this method's converged values"]}, "run_times": ["structure search with the learned potential PET-MAD, 3 runs (108 to 211 atoms): 672 to 1,254 s each on 16 vCPUs (AMD EPYC).", "r²SCAN relaxation (108 atoms): 265 s on 16 vCPUs (AMD EPYC).", "r²SCAN single point (108 atoms): 486 s on 16 vCPUs (AMD EPYC)."]}